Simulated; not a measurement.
{"formula": "Ba3SeS2", "space_group": "Immm", "property": "refractive index and optical absorption", "method": {"name": "r²SCAN+rVV10 by independent particles, moved to HSE06's gap, without excitons, local fields, phonons or spin–orbit coupling", "program": "dft", "known_error": "In our tests on 54 crystals with direct gaps over 1.2 eV, it missed the refractive index measured below the gap by 3% on average, while Abbe numbers were about a quarter too high, and absorption near the edge was often only half the measured."}, "notes": ["The onsets share the error of HSE06's gap. In our tests on 150 semiconductors to which it gave 1 to 4 eV, HSE06 missed the measured gap by 0.3 eV on average, and was up to about 1 eV too narrow in ionic ones.", "Coordinates of k are in the reciprocal axes of the conventional cell.", "The remaining notes are on the crystal's structure and ground state.", "The gap in r²SCAN+rVV10 is typically 20 to 30% too narrow, by our tests."], "caution": "Some of these results are doubtful; see the notes after them.", "values": {"refractive_index_at_long_wavelengths": 2.13, "electronic_permittivity": 4.54, "refractive_index_at_589_nm": 2.24, "birefringence_at_long_wavelengths": 0.002, "birefringence_at_589_nm": 0.002, "abbe_number": 13, "onset_of_direct_absorption_at_1_per_μm_eV": 3.11, "onset_above_band_gap_eV": 0.16, "onset_of_direct_absorption_at_10_per_μm_eV": 3.42, "direct_absorption_at_589_nm_per_μm": 0, "efficiency_of_an_ideal_solar_cell_0.5_μm_thick_by_direct_absorption_percent": 3.2}, "structure": {"cell": {"a": 4.568, "b": 6.471, "c": 13.714}, "sites": [["Ba", "2a", 0, 0, 0], ["Ba", "4i", 0, 0, 0.328], ["Se", "2d", 0.5, 0, 0.5], ["S", "4j", 0.5, 0, 0.166]], "relaxed_in": "r²SCAN+rVV10", "starting_structure": "a calculated one from the Alexandria database"}, "ground_state": {"method": "r²SCAN+rVV10", "program": "dft", "energy_above_hull_meV_per_atom": 6, "magnetic_order": "none"}, "notes_on_the_results": {"notes": ["Every transition is moved up by 0.58 eV, which makes the least direct gap 3.10 eV, as in HSE06. The band gap in HSE06 is 2.96 eV, and without phonons nothing is absorbed between the two.", "The transition across r²SCAN+rVV10's least direct gap, at the zone-boundary point k = (0.5, 0, 0.5), is weak: its Kane energy 2|p|²/m is 0.96 eV, as a mean over polarisations (1.4 along a, 0.00 along b and 1.5 along c). The first transition at that point whose mean Kane energy is 1 eV or more lies 0.05 eV higher.", "The polarisations' onsets lie close together: their spread, from where one reaches 1 per μm to where all do, is 0.04 eV.", "Up to 10 eV, the mean ε₂, smoothed by 0.1 eV, has peaks of 7.1 at 6.8 eV and 7.4 at 7.6 eV.", "Sunlight (AM1.5G) offers 2.1 mA/cm² above the band gap of 2.96 eV, of which a film 500 nm thick on a mirror, with no reflection at its front, absorbs 1.3 by direct transitions. With only the radiative loss of a perfect absorber with that gap, a film's efficiency would be 3.2%.", "Spin–orbit coupling, which is left out, narrows the band gap by 0.09 eV, and may move the onsets by as much."]}, "run_times": {"this_property": ["HSE06 single point with band energies (6 atoms, 48 k-points, bands at 2 k-points): 14 s on 16 vCPUs (AMD EPYC).", "r²SCAN+rVV10 single point with independent-particle optics, 2 runs (6 atoms, 72 k-points): 18 s (1 k-point for the optics, 30 empty bands) and 2.9 min (51 empty bands, k·p interpolation between the k-points) on 4 vCPUs (AMD EPYC).", "Together these used 16 vCPU-minutes."]}}